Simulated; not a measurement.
{"formula": "CaPdIn", "space_group": "Pnma", "property": "dilute substitutional solute", "of": {"solute": "La"}, "method": {"name": "r²SCAN supercell, relaxed in a fixed cell and corrected for its strain", "program": "dft", "known_error": "In pure non-magnetic metals, plain r²SCAN missed 22 measured heats of solution by 0.13 eV on average and up to 0.5, 32 changes of volume by 0.6 Å³ and up to 3.8, with transition metals' the worst, and 18 bindings with a vacancy by 0.07 eV and up to 0.2, and all three heats at saturation were 0.3 to 0.7 eV too high; no compound was checked."}, "notes": ["One atom of La took the place of one of Ca or In or Pd in a supercell of 48 atoms that repeats every 11.2 Å, and the atoms were relaxed in the fixed cell. Each of three unlike sites was calculated."], "values": {"replaces": "Ca", "heat_of_solution_from_its_element_eV": -1.4, "chemical_potential_of_the_replaced_atom_for_that_heat_from_its_element_eV": -1.05, "heat_of_solution_at_saturation_eV": 0.0, "change_of_volume_Å3_per_solute_atom": 4.7}, "structure": {"cell": {"a": 7.318, "b": 4.395, "c": 8.444}, "sites": [["Ca", "4c", 0.0323, 0.25, 0.1786], ["Pd", "4c", 0.2697, 0.25, 0.8736], ["In", "4c", 0.1469, 0.25, 0.5623]], "relaxed_in": "r²SCAN", "starting_structure": "a calculated one from the Materials Project"}, "ground_state": {"method": "r²SCAN", "program": "dft", "energy_above_hull_meV_per_atom": 0, "magnetic_order": "none"}, "notes_on_the_results": {"notes": ["Its heat of solution on Ca is −1.40 eV, counted from double hcp La (space group P6_3/mmc), so dissolving it gives off heat. That is for the growth of the host that favours the solute most, with a chemical potential, counted from the element at 0 K, of −1.05 eV for Ca, in equilibrium with solid CaPdIn₂ from the Materials Project and solid CaPd₃In₂ from our own calculations. The heat would be 0.02 eV on In and 1.99 eV on Pd, in the growth that favours each. So those differences needn't be site preferences. The La prefers the site of Ca to that of In by 1.65 eV where the host is grown poorest in Ca, and the site of Ca to that of In by 0.76 eV where it is poorest in In or Pd. At saturation the heat on Ca is 0.00 eV, with chemical potentials, counted from the elements at 0 K, of −0.73 eV for La and −0.39 eV for Ca, in equilibrium with solid LaPdIn from OQMD. That heat depends on how stable solid LaPdIn really is, for which only a predicted structure was used. With little or no cost even then, it may dissolve far beyond the dilute limit, or form a compound that isn't listed.", "With the La on Ca, relaxing moves the nearest atoms: 5 Pd by 0.02 Å inwards on average; 6 In by 0.04 Å outwards on average. The La ends 0.05 Å off the site, and as nearest neighbours has 5 Pd at 3.03 to 3.14 Å and 6 In at 3.39 to 3.52 Å. By the cell's stress and the host's bulk modulus, each atom of La would swell the crystal by 4.7 Å³, or 21% of a mean atom's volume. This state has no moments, and no run started with one on the solute.", "On In the La would change the volume by +15.5 Å³, and has 4 Pd at 2.80 to 2.84 Å and 2 In at 3.33 Å. On Pd it would change the volume by +24.5 Å³, ends 0.69 Å off the site, and has 5 In at 3.07 to 3.65 Å, 5 Ca at 3.09 to 3.60 Å and 1 Pd at 3.62 Å.", "No site between the atoms was calculated. Each cell was relaxed again after the La had been pushed 0.3 Å off its place, so that no symmetry could hold it. That gained no more than 0.02 eV. A lower form may still have been missed. Zero-point motion and the entropy of vibrations are left out."]}, "run_times": {"this_property": ["Choice of a supercell: 2 s on 16 vCPUs (AMD EPYC).", "r²SCAN single point, 9 runs: from 18 s (12 atoms, 512 k-points) to 3.0 min (48 atoms, 128 k-points) on 16 vCPUs (AMD EPYC), summing to 12 min.", "r²SCAN relaxation in a fixed cell, 9 runs (48 atoms, 16 k-points): from 36 s (4 steps) to 78 s (6 steps) on 16 vCPUs (AMD EPYC), summing to 8.1 min.", "Together these used 5.3 vCPU-hours.", "Its runs, timed or not, include those on the perfect crystal, but not any shared ones behind its elements' energies and its competing phases."]}}